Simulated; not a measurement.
{"formula": "Ba6Mo3O14", "space_group": "P3", "property": "refractive index and optical absorption", "method": {"name": "r²SCAN+U by independent particles, moved to HSE06's gap, without excitons, local fields, phonons or spin–orbit coupling", "program": "dft", "known_error": "We have no test on magnets, and in our tests on 54 other crystals with direct gaps over 1.2 eV, it missed the refractive index measured below the gap by 3% on average."}, "notes": ["In a magnet one shift for all transitions is crude, and those within an ion's own shell, which colour many such crystals, are missing.", "The onsets share the error of HSE06's gap. In our one test on a magnet of a 4d or 5d metal HSE06's gap was about 2 eV wider than the measured one, and in 44 magnetic insulators of 3d metals it missed by 0.7 eV on average.", "The remaining notes are on the crystal's structure and ground state.", "The gap in r²SCAN+U may be too narrow, but a U on Mo or W can also open a gap in a crystal that is really a metal.", "r²SCAN+U can choose the wrong magnetic order, or give one to a crystal that really has none."], "caution": "Some of these results are doubtful; see the notes after them.", "structure": {"cell": {"a": 9.785, "c": 5.069}, "sites": [["Ba", "3d", 0.0044, 0.4311, 0], ["Ba", "3d", 0.3286, 0.2318, 0.5406], ["Mo", "1a", 0, 0, 0.0935], ["Mo", "1b", "1/3", "2/3", 0.5609], ["Mo", "1c", "2/3", "1/3", 0.2672], ["O", "1a", 0, 0, 0.7437], ["O", "1b", "1/3", "2/3", 0.2118], ["O", "3d", 0.0596, 0.1917, 0.213], ["O", "3d", 0.2009, 0.7246, 0.685], ["O", "3d", 0.4618, 0.2742, 0.0511], ["O", "3d", 0.523, 0.1281, 0.4827]], "relaxed_in": "r²SCAN+U (U = 2.7 eV on Mo)", "starting_structure": "a calculated one from the Alexandria database"}, "values": {"refractive_index_at_long_wavelengths": 2.04, "electronic_permittivity": 4.15, "refractive_index_at_589_nm": 2.06, "refractive_index_at_589_nm_by_polarisation": {"across c": 2.07, "along c": 2.04}, "birefringence_at_long_wavelengths": 0.061, "birefringence_at_589_nm": 0.028, "abbe_number": null, "onset_of_direct_absorption_at_1_per_μm_eV": 1.41, "onset_above_band_gap_eV": 0.03, "onset_of_direct_absorption_at_10_per_μm_eV": 4.25, "direct_absorption_at_589_nm_per_μm": 0, "efficiency_of_an_ideal_solar_cell_0.5_μm_thick_by_direct_absorption_percent": 12.2}, "ground_state": {"method": "r²SCAN+U", "program": "dft", "energy_above_hull_meV_per_atom": 94, "magnetic_order": "antiferromagnetic", "kind_of_order_is_decided_in_this_method": false}, "notes_on_the_results": {"notes": ["Every transition is moved up by 0.26 eV, which makes the least direct gap 1.40 eV, as in HSE06. That is also its band gap, to within 0.02 eV.", "The transition across r²SCAN+U's least direct gap is forbidden or nearly so: its Kane energy 2|p|²/m is under 0.01 eV. No transition at that point up to 3.0 eV higher has a mean Kane energy of 1 eV.", "The polarisations' onsets lie close together: their spread, from where one reaches 1 per μm to where all do, is 0.02 eV.", "Up to 8 eV, the mean ε₂, smoothed, has 5 peaks, of which the lowest in energy and the most prominent are 0.69 at 1.6 eV, 0.85 at 3.4 eV, 5.4 at 5.8 eV and 5.4 at 7.7 eV.", "The mean index rises by 0.1088 from 656 to 486 nm, for an Abbe number of 9.7, which doesn't count, since the crystal absorbs at or near those wavelengths.", "Sunlight (AM1.5G) offers 33.6 mA/cm² above the band gap of 1.38 eV, of which a film 500 nm thick on a mirror, with no reflection at its front, absorbs 12.5. With only the radiative loss of a perfect absorber with that gap, a film's efficiency would be 12.2%.", "HSE06 can hold up moments and open a false gap in a compound of a 4d or 5d metal that is really a metal, as many ruthenates and molybdates are.", "The remaining notes are on the crystal's structure and ground state.", "Started from a learned potential's guess instead, DFT relaxes the crystal into another form, with space group P1 and 18.38 Å³ per atom, which is 5 meV per atom lower."]}, "run_times": {"this_property": ["HSE06 single point with band energies, 2 runs (46 atoms, 12 k-points, bands at 4 k-points, spin-polarised): 7.8 min each on 32 vCPUs (AMD EPYC).", "PBEsol+U single point, 2 runs (46 atoms, 3 k-points, spin-polarised): 32 to 33 s each on 4 vCPUs (AMD EPYC).", "PBEsol+U search for the lowest filling of the orbitals (46 atoms, 3 k-points, spin-polarised, light settings): 90 s on 4 vCPUs (AMD EPYC).", "r²SCAN+U single point with independent-particle optics, 2 runs (46 atoms, 4×4×4 k-mesh, spin-polarised): 2.7 min (1 k-point for the optics, 152 empty bands) and 1.7 h (255 empty bands) on 16 vCPUs (AMD EPYC).", "Together these used 37 vCPU-hours."]}}